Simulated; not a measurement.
{"formula": "MgTi2O5", "space_group": "Cmcm", "property": "barrier to an ion's migration", "of": {"ion": "Mg", "charge": 2, "mechanism": "vacancy", "path": "the easiest"}, "method": {"name": "HSE06 in a supercell, on paths from nudged elastic bands in the learned potential PET-MAD", "program": "The DFT code, with UPET 0.3.1 and ASE 3.30 for the paths", "known_error": "In our tests on 21 barriers of charged defects in insulators, nearly all of them vacancies, HSE06 missed the measured one by 0.16 eV on average and was too low in 17, where r²SCAN missed by 0.13 eV."}, "notes": ["The barrier is the least energy, above the lowest form of one isolated vacancy, at which the hops that were found join into an endless path. The energy to make the vacancy, its binding to other defects, and zero-point motion are left out.", "The supercell has 80 atoms and repeats every 9.7 Å, with the crystal's lattice held. The vacancy is made by removing Mg²⁺, against a uniform background charge, so no polaron goes with it. The lattice is r²SCAN's, and HSE06's own could give another barrier. The potential has no notion of charge, so its own energies may be those of another charge.", "The potential's own values and the size corrections come from structures that the learned potential PET-MAD relaxed and DFT didn't. The potential was trained on r²SCAN, and has no notion of charge.", "Each energy has its own size correction, for the strain between the defect and its periodic copies, which the potential finds in a cell of 320 atoms. By a sum over point charges, the charge's interaction with its copies makes the barrier too high by about 0.7 eV divided by the static permittivity, which wasn't calculated.", "HSE06 samples the supercell's whole zone with one special k-point.", "Fixed settings of the search for hops, unless a run says otherwise: BFGS relaxes the defect's forms to 0.015 eV/Å or for 150 steps, whichever comes first. A band starts with 5 to 9 images between its ends, and has springs of 1 eV/Å² and the improved tangent. FIRE moves it to 0.3 eV/Å or for 25 steps, and then, with its top image climbing and looser limits for the others, to 0.04 eV/Å or for 80 steps. A band that passes a resting place is split there. A top image that hasn't settled is then moved on its own, by BFGS. A hop is given up if its ends relax to other places, if over 0.12 eV/Å is left on its top image, or if an atom jumps over 2.2 Å between images. In a larger cell BFGS relaxes each form and saddle to 0.01 eV/Å or for 110 steps, with a saddle kept from moving along its band. Any band still running 120 minutes into the search is stopped, and so is any relaxation at 180 minutes.", "Fixed settings of DFT's correction of a hop: it takes up to 10 quasi-Newton steps, which start from the potential's force constants and move no atom over 0.2 Å. They end once the next is predicted to change the energy by under 0.02 eV, or 0.06 after the last that is allowed, and that change is added. A saddle whose first forces reach 0.15 eV/Å (rms) is also tested by a step off it, if any step is left. HSE06 takes its own such steps after the semilocal functional's, from that one's geometry and force constants wherever it has settled the cell.", "The remaining notes are on the crystal's structure and ground state.", "In a wide-gap oxide of Ti, V, Nb, Ta, Mo or W, the gap in r²SCAN is typically 0 to 15% below the measured edge of absorption, by our tests."], "caution": "Some of these results are doubtful; see the notes after them.", "structure": {"cell": {"a": 3.728, "b": 9.724, "c": 10.015}, "sites": [["Mg", "4c", 0, 0.196, 0.25], ["Ti", "8f", 0, 0.1328, 0.5672], ["O", "4c", 0, 0.7833, 0.25], ["O", "8f", 0, 0.0465, 0.113], ["O", "8f", 0, 0.3137, 0.0623]], "relaxed_in": "r²SCAN", "starting_structure": "a calculated one from the Materials Project"}, "values": {"barrier_eV": 1.06, "path_crosses_the_crystal": "along a", "hops_calculated_in_DFT": [{"between": "two Mg sites", "length_Å": 3.73, "direction": "along a", "saddle_above_the_lowest_form_eV": 1.06}], "neighbours_of_the_moving_ion": {"at_the_limiting_saddle": "3 O at 1.89 Å", "nearest_other_atom_there": "O at 2.83 Å", "nearest_O_there_had_they_not_moved": "1.72 to 1.88 Å", "nearest_O_when_it_is_on_its_lattice_site": "6 at 2.00 to 2.20 Å"}, "size_correction_in_the_barrier_eV": -0.01, "by_the_learned_potential_alone": {"barrier_eV": 1.02, "energies_along_the_limiting_hop_without_size_correction_eV": [0.0, 0.56, 1.02, 0.65, 0.3, 0.66, 1.03, 0.56, 0.0], "limiting_hop_bows_by_Å": 1.0}}, "ground_state": {"method": "r²SCAN", "program": "dft", "energy_above_hull_meV_per_atom": 0, "magnetic_order": "none"}, "notes_on_the_results": {"notes": ["In the potential, and before any correction for the cell's size, the limiting hop has a resting place on the way, 0.72 eV below the saddle.", "For comparison, r²SCAN by the DFT code puts the limiting saddle 1.10 eV above the same form of the vacancy, with the same correction for the cell's size, where HSE06 has 1.06. The semilocal functional's forces were already small for the vacancy, which it left as the potential had relaxed it.", "On the vacancy as the potential had relaxed it, HSE06 found forces of 0.20 eV/Å (rms), and took 1 step, which moved atoms by up to 0.04 Å. On the saddle as r²SCAN had relaxed it, HSE06 found forces of 0.22 eV/Å (rms), and took 1 step, which moved atoms by up to 0.04 Å.", "HSE06's barrier was sought only for the easiest path. In the semilocal functional, the easiest path takes 1.10 eV, and joining hops into one network in all three directions takes 3.94 eV, by a calculation that rests partly on structures which only the potential relaxed. The search tries no hop longer than 6.3 Å, and the 3.94 eV hop is nearly that long, so it may have missed a lower path.", "In the supercell the potential has 1.03 eV for the saddle that limits its own easiest path, and on the same structures, with no atom moved, a second potential, PET-OMat, has 1.08 eV.", "The search follows a limited number of forms and hops, and can miss a lower path. Of 4 candidate hops, 3 were followed to a saddle."]}, "run_times": {"this_property": ["HSE06 single point, 6 runs: from 20 s (16 atoms, 24 k-points) to 2.9 min (79 atoms, 1 k-point, charged cell) on 16 vCPUs (AMD EPYC), summing to 13 min.", "r²SCAN single point, 4 runs: from 6 s (16 atoms, 24 k-points) to 42 s (79 atoms, 1 k-point, charged cell) on 4 vCPUs (AMD EPYC), summing to 2.0 min.", "The learned potential PET-MAD, relaxations and nudged elastic bands for a vacancy's hops (79 atoms, at least 3 paths, minima and saddles relaxed again with 319 atoms): 9.6 min on 16 vCPUs (AMD EPYC).", "The learned potential PET-MAD, finite-difference Hessian to precondition DFT's steps, 2 runs (79 atoms): 82 to 85 s each on 4 vCPUs (AMD EPYC).", "Together these used 6.3 vCPU-hours."]}}